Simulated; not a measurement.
{"formula": "CsZr2(PO4)3", "space_group": "R-3c", "property": "refractive index and optical absorption", "method": {"name": "r²SCAN by independent particles, moved to HSE06's gap, without excitons, local fields, phonons or spin–orbit coupling", "program": "dft", "known_error": "In our tests on 54 crystals with direct gaps over 1.2 eV, it missed the refractive index measured below the gap by 3% on average, while Abbe numbers were about a quarter too high, and absorption near the edge was often only half the measured."}, "notes": ["The onsets share the error of HSE06's gap. In our tests on 19 crystals other than halides to which it gave over 6 eV, HSE06 missed the measured gap, mostly an edge of absorption, by 0.65 eV on average, and was usually too narrow.", "Coordinates of k are in the reciprocal axes of the conventional cell.", "The remaining notes are on the crystal's structure and ground state.", "The gap in r²SCAN is typically 20 to 30% too narrow, by our tests."], "structure": {"cell": {"a": 8.619, "c": 25.093}, "sites": [["Cs", "6b", 0, 0, 0], ["Zr", "12c", 0, 0, 0.1531], ["P", "18e", 0.2823, 0, 0.25], ["O", "36f", 0.0262, 0.2051, 0.8965], ["O", "36f", 0.0674, 0.2177, 0.2032]], "relaxed_in": "r²SCAN", "starting_structure": "a measured one from the Crystallography Open Database"}, "values": {"refractive_index_at_long_wavelengths": 1.69, "electronic_permittivity": 2.85, "refractive_index_at_589_nm": 1.71, "refractive_index_at_589_nm_by_polarisation": {"across c": 1.7, "along c": 1.73}, "birefringence_at_long_wavelengths": 0.029, "birefringence_at_589_nm": 0.03, "abbe_number": 50, "onset_of_direct_absorption_at_1_per_μm_eV": 6.5, "onset_above_band_gap_eV": 0.12, "onset_of_direct_absorption_at_10_per_μm_eV": 6.59, "direct_absorption_at_589_nm_per_μm": 0, "efficiency_of_an_ideal_solar_cell_0.5_μm_thick_by_direct_absorption_percent": 0.0}, "ground_state": {"method": "r²SCAN", "program": "dft", "energy_above_hull_meV_per_atom": 0, "magnetic_order": "none"}, "notes_on_the_results": {"notes": ["Every transition is moved up by 1.19 eV, which makes the least direct gap 6.39 eV, as in HSE06. That is also its band gap, to within 0.02 eV.", "The transition across r²SCAN's least direct gap, at a point near k = (0, 0, 0.61), is forbidden or nearly so: its Kane energy 2|p|²/m is under 0.01 eV. The first transition at that point whose mean Kane energy is 1 eV or more lies 0.34 eV higher.", "The polarisations' onsets lie close together: their spread, from where one reaches 1 per μm to where all do, is 0.01 eV.", "Up to 13 eV, the mean ε₂, smoothed, has peaks of 3.9 at 7.2 eV, 1.9 at 8.7 eV, 2.9 at 11.1 eV and 2.9 at 12.7 eV."]}, "run_times": {"this_property": ["HSE06 single point with band energies (36 atoms, 16 k-points, bands at 6 k-points): 56 s on 16 vCPUs (AMD EPYC).", "r²SCAN single point with independent-particle optics (36 atoms, 50 k-points, 133 empty bands): 18 min on 4 vCPUs (AMD EPYC).", "r²SCAN single point with independent-particle optics (36 atoms, 50 k-points, 1 k-point for the optics, 90 empty bands): 15 s on 16 vCPUs (AMD EPYC).", "Together these used 92 vCPU-minutes."]}}